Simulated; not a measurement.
{"title": "Electromigration: the electrons' wind on Al as it jumps into a vacancy of Al5Mo", "method": "Plane-wave PAW DFT, at 570 eV with a Fermi–Dirac smearing of 0.1 eV and no spin–orbit coupling, in a cell of 192 sites at the cold lattice. r²SCAN relaxed this named jump's ends, from shaken starts, and its path, by a nudged elastic band of five images that also tried three routes to the side, and searched its start and top for lower electronic states. Other routes through the crystal weren't searched here. On a spline through that band, and with no further relaxation, 9 images (half of them by symmetry) gave self-consistent Hamiltonians on 4×4×4 k-points, which the program projected on s, p and d orbitals on 2×2×2. The highest energy is that of a parabola through the top three. The wind is from our own script, and not from that program. It sets each Hamiltonian into the infinite crystal, solves for the scattered waves at the Fermi level (broadened by 0.06 eV) to all orders, fills them as a current would with one relaxation time for all, and sums their work on the atom and its yielding neighbours. Between images it interpolates the Hamiltonians by a cubic, and takes more points of that wherever the force peaks. PBEsol, RPBE and LAK take the same path, scaled to each one's own volume of the crystal, and start from the same spin state. This is a jump in the bulk, whereas atoms in a thin line mostly move along its boundaries and faces. LAK's energies aren't given.", "our tests": "From cells of 64 sites to ones of 108 or 125, r²SCAN's K changed by 1 to 11% for the own atoms of Al, Cu and Mo, by 9 µΩ·cm (over half of a value near zero) for Rh's, and by 40% for Ni in NiAl. From about 100 sites to twice as many, it changed by 7% for that jump and by 4% for one of Al in CuAl2. Twice as many images changed it by 2% or less for Mn in Cu and Nb in Al3Nb, by 3 and 12 µΩ·cm (17% and nearly all, of values near zero) for Ir in IrAl and Rh in RhSi, and by 6 to 48% for Co in Cu, Rh, Ir, W and Co2Si, whose electronic state seems to switch on the way. A band of 11 images changed it by at most 5% in five crooked jumps, and twice the broadening raised Mo's by 11%. On unrelaxed jumps in PBEsol, a rough second route through the program's own linear response gave the force at the top within about 15% in Cu and Al and 35% in Mo. The single relaxation time is untested, and matters most where electrons and holes nearly cancel.", "lab check": "This method missed its lab check. Against 14 firmly measured effective charges times resistivities, nearly all in noble or simple metals, the main method had the wrong sign in 1 (sodium, whose cold cell distorted), and erred by a factor of 1.7 on average, with a wrong sign counted as tenfold. Against 14 less certain ones it had the wrong sign in 4, and the factor was 3.3. In transition metals its sign was wrong in 3 of 4. Most measurements include the direct force, and laboratories differ severalfold. We found none for Ru, Mo, Rh, Ir, W or a compound.", "host": {"formula": "Al5Mo", "structure": "space group R-3c", "space group": "R-3c (167)", "a, b and c in r²SCAN, Å": [4.904, 4.904, 26.216]}, "jump": {"sites": "from the Al site 12c to another", "length, Å": 2.83, "in units of a, b and c": [-0.33, -0.67, 0.0], "its path, in r²SCAN": "With its copies this jump leads only within layers."}, "result": {"about": "K is the current's work over the whole jump, divided by the jump's length, the charge e and the current density. It's negative where the atom is pushed along the electrons' flow, towards the anode, and K over the metal's resistivity is the wind's part of this jump's effective charge Z*. The field's direct force isn't in it. An element's measured Z* combines all the jumps that carry it through the crystal, and a solute's also has the flow of vacancies around it.", "the wind's coefficient K, in µΩ·cm, for a current along the jump": {"r²SCAN": -56, "PBEsol": -55, "RPBE": -57, "LAK": -54}, "K with the Fermi level 0.05 eV lower and higher, in r²SCAN": [-53, -56], "direction": "As calculated, with the current along the jump, the wind pushes it along the electrons' flow in each method, and their range is 5% of their mean. K's real sign may be the opposite, since this method often had the wrong sign against the few, uncertain measurements in transition metals.", "the size of its mean force at 10 MA/cm², in r²SCAN, eV/µm": 0.056, "the highest energy over the start, with no current, eV": {"r²SCAN": 0.53, "PBEsol": 0.42, "RPBE": 0.39}, "rates": {"about": "The common logarithm of (kT/h) exp(−E/kT), per second, for this jump once the vacancy is there, with the highest energy as E. The prefactor is assumed, so it may be a power of ten or two off. In our tests, larger cells changed such barriers by up to 7%, or by up to about 2.5 powers of ten at 105 °C.", "105 °C": {"r²SCAN": 5.8, "PBEsol": 7.3, "RPBE": 7.7}, "400 °C": {"r²SCAN": 9.2, "PBEsol": 10.0, "RPBE": 10.2}}}, "along the path, in r²SCAN": {"the atom's progress along the jump at each image, Å": [0.09, 0.37, 0.7, 1.06, 1.42, 1.78, 2.14, 2.47, 2.75], "energy at each image, eV": [0.0, 0.1, 0.3, 0.48, 0.53, 0.48, 0.3, 0.1, 0.0], "K in each stretch between images, µΩ·cm": [-42, -54, -64, -72, -72, -64, -54, -42], "its nearest atoms in r²SCAN, Å": {"at the start": ["1 Al at 2.62", "1 Al at 2.66", "1 Al at 2.70", "1 Al at 2.73", "1 Al at 2.75", "1 Al at 2.78", "2 Mo at 2.85", "2 Al at 2.88", "1 Mo at 2.91"], "at the top": ["2 Al at 2.50", "2 Mo at 2.57", "2 Al at 2.92", "2 Al at 2.97"]}, "the whole defect's resistivity, µΩ·cm per at.%": {"by our script, with Ziman's formula, along the jump": {"at the start": 11.8, "at the middle image": 10.7}, "at the start, as a mean over directions": {"by that formula": 11.6, "by the program's own solver, in r²SCAN": 11.2}}}, "series": ["The electrons' wind on the host atoms in conductors for wiring"], "structures, in r²SCAN": {"crystal": {"primitive vectors, Å": [[-4.9036, 0.0, 0.0], [2.4518, -4.2467, 0.0], [2.4518, 1.4156, 8.7385]], "atoms, Å": ["Al 0 -2.8311 0.0601", "Al -1.6847 0 6.5539", "Al 1.6847 -2.8311 2.1846", "Al 0 -2.8311 4.3092", "Al -0.8423 -1.3721 2.1846", "Al 0 0 8.6784", "Al 0.8423 -1.459 6.5539", "Al 0 0 4.4294", "Al -3.2941 -0.0434 2.1846", "Al 3.2941 -2.7877 6.5539", "Mo 2.4518 -1.4156 4.3693", "Mo 0 0 0"], "supercell, in primitive vectors": [[2, -1, 1], [-2, -1, 1], [-2, -3, -1]]}, "the jump's two sites, Å": [[-0.0, -2.8311, 0.0601], [-0.0, -5.6622, -0.0601]], "the atom and its nearest at the start, from its first site": ["Al -0.001 -0.088 0.012", "Al -0.844 -1.496 2.056", "Al 0.801 -1.437 -2.131", "Al 1.689 -0.003 2.116", "Al -0.848 1.441 2.111", "Al -1.604 -0.069 -2.226", "Al 0.764 1.377 -2.227", "Mo -2.547 -1.36 -0.05", "Mo 2.547 -1.362 -0.049", "Al -2.453 1.413 -0.12", "Al 2.456 1.413 -0.123", "Mo 0 2.825 -0.06", "Al 1.578 -2.768 2.057", "Al -1.61 -2.833 -2.132", "Al -3.235 0.012 2.135", "Al 1.607 2.782 2.122", "Al 3.284 -0.038 -2.251", "Al -1.609 2.862 -2.244", "Al -0.012 -0.016 4.218", "Mo 0.002 -0.003 -4.42", "Al -0.734 -4.23 2.056"], "the atom and its nearest at the top, from its first site": ["Al 0 -1.416 -0.06", "Al -0.982 -1.436 2.241", "Al 0.982 -1.396 -2.361", "Mo -2.573 -1.417 -0.023", "Mo 2.573 -1.414 -0.097", "Al 1.531 -2.744 2.038", "Al -1.531 -0.087 -2.158", "Al -1.586 -2.848 -2.128", "Al 1.586 0.017 2.008", "Al -0.752 -4.204 2.056", "Al 0.752 1.373 -2.176", "Al 0.822 -4.226 -2.147", "Al -0.822 1.394 2.027", "Al 2.398 -4.217 0.006", "Al -2.398 1.386 -0.127", "Al -2.415 -4.232 0.016", "Al 2.415 1.401 -0.136", "Al 3.268 -2.855 -2.251", "Al -3.268 0.024 2.131", "Al -3.334 -2.811 2.136", "Al 3.334 -0.02 -2.256"]}, "run_times": ["r²SCAN relaxation of the perfect crystal (12 atoms): 57 s on 8 vCPUs (AMD EPYC).", "r²SCAN relaxations and nudged elastic band in the DFT code, in which at least one calculation stopped for want of memory (191 atoms): 7,407 s on 16 vCPUs (Intel Xeon Platinum 8375C).", "r²SCAN relaxations and nudged elastic band in the DFT code (191 atoms): 152 s on one H100.", "r²SCAN single points along a jump, with their models in local orbitals, in the DFT code (191 atoms): 3,913 s on 32 vCPUs (AMD EPYC).", "PBEsol stresses of the perfect crystal, for its volume, in the DFT code (12 atoms): 118 s on 8 vCPUs (AMD EPYC).", "PBEsol single points along a jump, with their models in local orbitals, in the DFT code (191 atoms): 11,160 s on 32 vCPUs (Intel Xeon).", "RPBE stresses of the perfect crystal, for its volume, in the DFT code (12 atoms): 119 s on 8 vCPUs (AMD EPYC).", "RPBE single points along a jump, with their models in local orbitals, in the DFT code (191 atoms): 3,235 s on 32 vCPUs (AMD EPYC).", "LAK stresses of the perfect crystal, for its volume, in the DFT code (12 atoms): 163 s on 8 vCPUs (Intel Xeon).", "LAK single points along a jump, with their models in local orbitals, in the DFT code (191 atoms): 6,942 s on 32 vCPUs (Intel Xeon).", "r²SCAN residual resistivity in the DFT code (191 atoms): 998 s on 16 vCPUs (AMD EPYC)."]}